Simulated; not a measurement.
{"material": "YCu₂ on 3C-SiC(110)", "family": "contacts to silicon carbide", "design": {"semiconductor": "3C-SiC", "face": "(110)", "contact": "YCu2"}, "name": "YCu₂ on 3C-SiC(110)", "semiconductor": "3C-SiC", "semiconductor_face": "(110)", "contact": "YCu2", "contact_structure": "relaxed from COD 2310298", "contact_space_group": "Imma", "spin": "none, so any magnetic order is left out", "terminating_element": null, "segregated_element": null, "method": "Periodic cells of alternating semiconductor and contact, each with two interfaces and its own orientation of the contact, which takes the strain. The learned potential PET-MAD chose each cell's endings and arrangement. Our DFT code then relaxed all but the semiconductor's middle in r²SCAN (PAW, 480 eV). A barrier joins r²SCAN's Fermi level to the bulk's HSE06 band edges through the electrostatic potential in that middle, with spin–orbit coupling in the valence edge. It and the interface energy are means of the cell's two interfaces. The interface energy is against the bulk semiconductor and the strained contact, whose strain energy is the learned potential's, at the chemical potentials given, which are in the middle of any range that is left free, and against the pure element for any added atoms. That with no reservoir has each cell at the potentials that favour it least, of those that the two crystals allow. A relaxation has settled once its forces are under 0.12 eV/Å and the next step promises under 0.03 eV, or once they are under 0.35 eV/Å and two steps have gained under 0.03 eV.", "check_against_measurements": {"summary": "This method failed its comparison with measurements on such contacts. Against 8 published barriers of cleanly laid or reacted contacts on bare 6H-SiC, it was 0.39 eV off (root mean square), and 0.18 eV too high on average. Seven more, on oxygen-covered 3C-SiC, were 0.71 eV too low. Over all 15, the difference between two contacts was 0.51 eV off, which is worse than the 0.41 eV of predicting none, and had the right sign in only 12 of 23 pairs that differ by 0.2 eV or more. Most compounds, and interface energies, are unchecked. The calculated gaps are 0.11 to 0.14 eV under the measured ones in Hara's thesis (Kyoto University). So these values are this method's, and aren't known to be a real contact's.", "properties": {}}, "notes": ["with one cell, the barrier is that of the arrangement found, and another search could give a different one", "every interface is clean and at 0 K; the search lets the outer 3 to 4 Å of each crystal mix, which for a reactive metal can take up most or all of the contact, as that may be only 11 Å thick", "the search is short and can miss the lowest arrangement, and the barriers have no image lowering or band bending", "the k-mesh is shifted to leave out the zone's centre, so states at a band's very edge aren't sampled; a negative barrier means that the Fermi level lies in the band, and its size is rough", "VASP supplied the band edges' small steps from the k-mesh to the true extrema, and the spin–orbit shift"], "electron_barrier_eV": 0.83, "hole_barrier_eV": 1.39, "hse06_band_gap_eV": 2.22, "interface_energy_J_per_m2": 1.59, "interface_energy_with_no_reservoir_J_per_m2": 1.68, "values_are": "means over the cells", "cells_without_a_result": 0, "barrier_standard_error_eV": 0.27, "barrier_standard_error_is": "from the 0.27 eV by which such a contact's cells usually scatter", "chemical_potentials_against_the_elements_eV": {"Si": -0.36, "C": -0.36, "Y": -0.39, "Cu": -0.19}, "cells": [{"contact_face": "(101)", "contact_strains_percent": [-1.0, -6.0], "area_angstrom2": 53.6, "formula": "C56Cu29Si56Y16", "electron_barrier_eV": 0.83, "hole_barrier_eV": 1.39, "interface_energy_J_per_m2": 1.59, "rough_electron_barriers_at_the_semiconductors_upper_and_lower_faces_from_the_field_in_its_middle_eV": [0.74, 0.93], "k_mesh": [6, 4, 1], "largest_force_eV_per_angstrom": 0.089, "relaxation_settled": true, "thickest_mixed_layer_angstrom": 0.0, "contact_atoms": 45, "contact_atoms_over_3.6_angstrom_from_the_semiconductors": 32, "structure_from_the_learned_potential": {"lattice_angstrom": [[3.079, 4.354, 0.0], [-9.236, 4.354, 0.0], [3.399, -1.914, 36.219]], "species": ["Cu", "Cu", "Cu", "Cu", "Y", "Y", "Y", "Y", "Cu", "Cu", "C", "C", "C", "Si", "Si", "C", "Si", "Si", "Si", "Si", "Si", "C", "Si", "C", "C", "C", "C", "C", "C", "Si", "C", "Si", "Si", "Si", "Si", "C", "Si", "C", "Si", "C", "Si", "C", "Si", "C", "Si", "C", "Si", "C", "Si", "C", "Si", "C", "Si", "C", "Si", "C", "Si", "C", "Si", "C", "Si", "C", "Si", "C", "Si", "C", "Si", "C", "Si", "C", "Si", "C", "Si", "C", "Si", "C", "Si", "C", "Si", "C", "Si", "C", "Si", "C", "Si", "C", "Si", "C", "Si", "C", "Si", "C", "Si", "C", "Si", "C", "Si", "C", "Si", "Si", "C", "Si", "C", "Si", "C", "C", "C", "Si", "C", "C", "Si", "C", "Si", "Si", "Si", "Si", "C", "Si", "C", "Si", "C", "C", "Cu", "Cu", "Cu", "Y", "Y", "Y", "Y", "Cu", "Cu", "Cu", "Cu", "Cu", "Cu", "Cu", "Cu", "Y", "Y", "Y", "Y", "Cu", "Cu", "Cu", "Cu", "Cu", "Cu", "Cu", "Cu", "Y", "Y", "Y", "Y", "Cu", "Cu", "Cu", "Cu"], "cartesian_positions_angstrom": [[-0.588, 1.937, -13.666], [-5.684, 6.51, -13.634], [-1.15, 4.308, -13.532], [-5.077, 3.978, -13.487], [-7.624, 4.714, -12.555], [1.52, 3.82, -12.433], [-3.291, 5.961, -12.11], [-3.073, 2.299, -11.939], [-0.368, 2.249, -11.204], [-5.819, 6.655, -11.094], [-7.667, 5.508, -10.095], [-1.544, 5.517, -10.07], [-1.586, 1.022, -10.066], [-6.107, 4.334, -10.052], [-0.098, 4.336, -9.993], [-4.609, 5.45, -9.96], [-9.202, 4.383, -9.966], [-3.062, 4.427, -9.897], [-4.627, 2.183, -8.51], [1.55, 2.183, -8.507], [-1.558, 2.129, -8.502], [-6.16, 3.268, -8.478], [-4.606, 6.533, -8.461], [-0.022, 3.229, -8.464], [-3.069, 3.241, -8.452], [-6.144, 7.623, -8.446], [-1.54, 5.448, -6.948], [-7.693, 5.452, -6.949], [-1.548, 1.073, -6.94], [-6.152, 4.362, -6.937], [-4.612, 5.446, -6.92], [-0.012, 4.343, -6.928], [-3.075, 4.357, -6.915], [0.004, 0.008, -6.915], [-4.614, 6.532, -5.384], [-6.156, 3.269, -5.394], [-1.541, 6.53, -5.395], [-3.078, 3.261, -5.386], [-7.695, 6.532, -5.394], [-6.155, 7.62, -5.385], [-1.542, 2.171, -5.394], [-0.004, 3.261, -5.389], [-6.157, 4.354, -3.848], [-4.618, 5.442, -3.848], [-3.079, 4.354, -3.848], [-1.539, 5.442, -3.848], [-9.236, 4.354, -3.848], [-7.696, 5.442, -3.848], [0.0, 4.354, -3.848], [-1.539, 1.088, -3.848], [-4.618, 6.531, -2.309], [-6.157, 3.265, -2.309], [-4.618, 2.177, -2.309], [-3.079, 3.265, -2.309], [-7.696, 6.531, -2.309], [-6.157, 7.619, -2.309], [-1.539, 2.177, -2.309], [0.0, 3.265, -2.309], [-6.157, 4.354, -0.77], [-4.618, 5.442, -0.77], [-3.079, 4.354, -0.77], [-1.539, 5.442, -0.77], [-6.157, 8.708, -0.77], [-7.696, 5.442, -0.77], [0.0, 4.354, -0.77], [-1.539, 1.088, -0.77], [-4.618, 6.531, 0.77], [-6.157, 3.265, 0.77], [-4.618, 2.177, 0.77], [-3.079, 3.265, 0.77], [-7.696, 6.531, 0.77], [-6.157, 7.619, 0.77], [-1.539, 2.177, 0.77], [0.0, 3.265, 0.77], [-6.157, 4.354, 2.309], [-4.618, 5.442, 2.309], [-3.079, 4.354, 2.309], [-1.539, 5.442, 2.309], [-9.236, 4.354, 2.309], [-7.696, 5.442, 2.309], [0.0, 4.354, 2.309], [-1.539, 1.088, 2.309], [-4.618, 6.531, 3.848], [-6.157, 3.265, 3.848], [-4.618, 2.177, 3.848], [-3.079, 3.265, 3.848], [-7.696, 6.531, 3.848], [-6.157, 7.619, 3.848], [-1.539, 2.177, 3.848], [0.0, 3.265, 3.848], [-6.158, 4.357, 5.391], [-4.617, 5.444, 5.382], [-3.077, 4.354, 5.377], [-1.538, 5.438, 5.377], [-9.236, 4.349, 5.404], [-7.699, 5.443, 5.4], [0.001, 4.347, 5.4], [-1.538, 1.082, 5.391], [-4.614, 2.181, 6.9], [-4.621, 6.54, 6.915], [-3.072, 3.256, 6.905], [-1.532, 2.168, 6.927], [-6.157, 3.269, 6.934], [1.532, 2.171, 6.952], [0.0, 3.266, 6.957], [-6.162, 7.617, 6.963], [-1.541, 5.427, 8.419], [-3.085, 4.37, 8.417], [-4.621, 5.437, 8.428], [-1.523, 1.058, 8.484], [-6.157, 4.357, 8.49], [-7.706, 5.428, 8.503], [0.002, 4.343, 8.534], [-6.152, 8.667, 8.546], [-4.643, 2.201, 9.89], [-1.521, 2.278, 9.899], [-3.08, 3.3, 9.908], [-4.582, 6.496, 9.985], [-6.159, 3.289, 10.032], [1.505, 2.17, 10.081], [0.02, 3.304, 10.1], [-6.145, 7.565, 10.132], [-7.7, 4.372, 11.192], [-3.895, 4.567, 11.254], [-3.169, 2.125, 11.605], [2.048, 4.63, 12.136], [-1.201, 3.905, 12.299], [-2.773, 6.889, 12.529], [-5.982, 5.997, 12.667], [-3.789, 4.287, 13.746], [0.706, 2.245, 13.702], [-7.911, 4.142, 13.764], [-3.209, 1.826, 13.904], [-6.821, 7.76, 14.972], [-2.187, 5.59, 15.067], [-5.839, 3.788, 15.085], [-1.156, 1.49, 15.038], [-4.714, 6.218, 16.108], [-0.11, 3.999, 16.056], [-8.004, 5.254, 16.484], [-3.4, 3.066, 16.51], [-6.93, 7.752, 17.541], [-2.253, 5.521, 17.562], [-5.953, 3.651, 17.576], [-1.287, 1.495, 17.598], [0.33, 2.799, 18.87], [-4.3, 4.959, 18.776], [-4.911, 7.451, 18.834], [-0.213, 5.247, 18.85], [-6.846, 5.564, 19.905], [-2.198, 3.368, 19.956], [-0.883, 0.257, 20.451], [-5.536, 2.431, 20.226], [0.226, 2.755, 21.418], [-4.369, 4.87, 21.266], [-4.987, 7.386, 21.327], [-0.322, 5.28, 21.368]]}, "structure_relaxed_in_r2scan": {"lattice_angstrom": [[3.079, 4.354, 0.0], [-9.236, 4.354, 0.0], [3.42, -1.893, 36.306]], "species": ["Cu", "Cu", "Cu", "Cu", "Y", "Y", "Y", "Y", "Cu", "Cu", "C", "C", "C", "Si", "Si", "C", "Si", "Si", "Si", "Si", "Si", "C", "Si", "C", "C", "C", "C", "C", "C", "Si", "C", "Si", "Si", "Si", "Si", "C", "Si", "C", "Si", "C", "Si", "C", "Si", "C", "Si", "C", "Si", "C", "Si", "C", "Si", "C", "Si", "C", "Si", "C", "Si", "C", "Si", "C", "Si", "C", "Si", "C", "Si", "C", "Si", "C", "Si", "C", "Si", "C", "Si", "C", "Si", "C", "Si", "C", "Si", "C", "Si", "C", "Si", "C", "Si", "C", "Si", "C", "Si", "C", "Si", "C", "Si", "C", "Si", "C", "Si", "C", "Si", "Si", "C", "Si", "C", "Si", "C", "C", "C", "Si", "C", "C", "Si", "C", "Si", "Si", "Si", "Si", "C", "Si", "C", "Si", "C", "C", "Cu", "Cu", "Cu", "Y", "Y", "Y", "Y", "Cu", "Cu", "Cu", "Cu", "Cu", "Cu", "Cu", "Cu", "Y", "Y", "Y", "Y", "Cu", "Cu", "Cu", "Cu", "Cu", "Cu", "Cu", "Cu", "Y", "Y", "Y", "Y", "Cu", "Cu", "Cu", "Cu"], "cartesian_positions_angstrom": [[-0.534, 1.887, -13.711], [-5.674, 6.511, -13.678], [-1.103, 4.264, -13.564], [-5.075, 3.951, -13.543], [-7.599, 4.714, -12.528], [1.522, 3.817, -12.355], [-3.29, 5.922, -12.104], [-3.085, 2.308, -11.891], [-0.4, 2.255, -11.299], [-5.762, 6.694, -11.188], [-7.679, 5.529, -10.101], [-1.548, 5.517, -10.077], [-1.582, 1.008, -10.086], [-6.106, 4.342, -10.057], [-0.119, 4.312, -9.99], [-4.622, 5.47, -9.956], [-9.188, 4.37, -9.969], [-3.077, 4.415, -9.918], [-4.63, 2.186, -8.511], [1.552, 2.191, -8.508], [-1.56, 2.123, -8.497], [-6.164, 3.274, -8.476], [-4.61, 6.536, -8.451], [-0.025, 3.227, -8.445], [-3.071, 3.242, -8.452], [-6.144, 7.631, -8.424], [-1.542, 5.448, -6.945], [-7.692, 5.456, -6.946], [-1.551, 1.073, -6.933], [-6.155, 4.364, -6.938], [-4.612, 5.441, -6.913], [-0.014, 4.344, -6.922], [-3.075, 4.356, -6.917], [0.005, 0.012, -6.91], [-4.614, 6.531, -5.384], [-6.158, 3.27, -5.392], [-1.543, 6.532, -5.397], [-3.078, 3.263, -5.385], [-7.693, 6.533, -5.395], [-6.154, 7.622, -5.38], [-1.544, 2.174, -5.392], [-0.004, 3.261, -5.383], [-6.157, 4.354, -3.848], [-4.618, 5.442, -3.848], [-3.079, 4.354, -3.848], [-1.539, 5.442, -3.848], [-9.236, 4.354, -3.848], [-7.696, 5.442, -3.848], [0.0, 4.354, -3.848], [-1.539, 1.088, -3.848], [-4.618, 6.531, -2.309], [-6.157, 3.265, -2.309], [-4.618, 2.177, -2.309], [-3.079, 3.265, -2.309], [-7.696, 6.531, -2.309], [-6.157, 7.619, -2.309], [-1.539, 2.177, -2.309], [0.0, 3.265, -2.309], [-6.157, 4.354, -0.77], [-4.618, 5.442, -0.77], [-3.079, 4.354, -0.77], [-1.539, 5.442, -0.77], [-6.157, 8.708, -0.77], [-7.696, 5.442, -0.77], [0.0, 4.354, -0.77], [-1.539, 1.088, -0.77], [-4.618, 6.531, 0.77], [-6.157, 3.265, 0.77], [-4.618, 2.177, 0.77], [-3.079, 3.265, 0.77], [-7.696, 6.531, 0.77], [-6.157, 7.619, 0.77], [-1.539, 2.177, 0.77], [0.0, 3.265, 0.77], [-6.157, 4.354, 2.309], [-4.618, 5.442, 2.309], [-3.079, 4.354, 2.309], [-1.539, 5.442, 2.309], [-9.236, 4.354, 2.309], [-7.696, 5.442, 2.309], [0.0, 4.354, 2.309], [-1.539, 1.088, 2.309], [-4.618, 6.531, 3.848], [-6.157, 3.265, 3.848], [-4.618, 2.177, 3.848], [-3.079, 3.265, 3.848], [-7.696, 6.531, 3.848], [-6.157, 7.619, 3.848], [-1.539, 2.177, 3.848], [0.0, 3.265, 3.848], [-6.16, 4.358, 5.387], [-4.619, 5.444, 5.378], [-3.08, 4.354, 5.375], [-1.542, 5.439, 5.377], [-9.241, 4.351, 5.401], [-7.703, 5.444, 5.391], [-0.004, 4.35, 5.399], [-1.542, 1.085, 5.394], [-4.62, 2.183, 6.9], [-4.629, 6.545, 6.905], [-3.077, 3.258, 6.906], [-1.535, 2.172, 6.931], [-6.161, 3.27, 6.926], [1.526, 2.172, 6.941], [-0.005, 3.27, 6.956], [-6.172, 7.618, 6.954], [-1.554, 5.434, 8.427], [-3.099, 4.381, 8.412], [-4.632, 5.445, 8.406], [-1.533, 1.057, 8.495], [-6.167, 4.367, 8.476], [-7.717, 5.427, 8.474], [-0.008, 4.347, 8.532], [-6.159, 8.659, 8.539], [-4.659, 2.229, 9.885], [-1.546, 2.295, 9.899], [-3.103, 3.312, 9.9], [-4.568, 6.49, 9.975], [-6.186, 3.318, 10.026], [1.486, 2.143, 10.068], [0.008, 3.304, 10.1], [-6.151, 7.55, 10.144], [-7.722, 4.364, 11.274], [-3.871, 4.605, 11.288], [-3.173, 2.152, 11.596], [2.025, 4.634, 12.097], [-1.199, 3.912, 12.307], [-2.767, 6.923, 12.496], [-5.986, 6.02, 12.572], [-3.819, 4.3, 13.746], [0.724, 2.248, 13.745], [-7.912, 4.131, 13.786], [-3.218, 1.841, 13.902], [-6.799, 7.742, 14.978], [-2.18, 5.542, 15.058], [-5.852, 3.792, 15.085], [-1.166, 1.486, 15.015], [-4.708, 6.185, 16.123], [-0.098, 3.98, 16.073], [-8.021, 5.222, 16.526], [-3.411, 3.044, 16.509], [-6.922, 7.707, 17.568], [-2.235, 5.468, 17.577], [-5.954, 3.67, 17.581], [-1.291, 1.509, 17.607], [0.369, 2.75, 18.909], [-4.254, 4.913, 18.808], [-4.89, 7.476, 18.862], [-0.191, 5.293, 18.874], [-6.783, 5.552, 19.931], [-2.128, 3.399, 19.978], [-0.86, 0.248, 20.454], [-5.492, 2.45, 20.247], [0.29, 2.711, 21.492], [-4.32, 4.867, 21.318], [-4.942, 7.396, 21.389], [-0.29, 5.297, 21.42]]}}], "notes_on_the_results": {"notes": ["the search could add or remove atoms at the chemical potentials given, as if from a reservoir, and the interface energy includes what that gained; had the two crystals been their only source, with pure elements left over, the same cells would give 1.68 J/m², or less if those elements reacted in turn"]}, "run_times": ["structure search with the learned potential PET-MAD (157 atoms): 746 s on 16 vCPUs (AMD EPYC).", "r²SCAN relaxation in our DFT code (157 atoms): 454 s on 16 vCPUs (Intel Xeon).", "r²SCAN single point in our DFT code (157 atoms): 1,837 s on 16 vCPUs (Intel Xeon)."]}